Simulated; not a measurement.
{"material": "WN on diamond(110)", "family": "contacts to diamond", "design": {"semiconductor": "diamond", "face": "(110)", "contact": "WN", "termination": null}, "name": "WN on diamond(110)", "semiconductor": "diamond", "semiconductor_face": "(110)", "contact": "WN", "contact_structure": "WC type", "contact_space_group": "P-6m2", "spin": "none, so any magnetic order is left out", "terminating_element": null, "segregated_element": null, "method": "Periodic cells of alternating semiconductor and contact, each with two interfaces and its own orientation of the contact, which takes the strain. The learned potential PET-MAD chose each cell's endings and arrangement. Our DFT code then relaxed all but the semiconductor's middle in r²SCAN (PAW, 480 eV). A barrier joins r²SCAN's Fermi level to the bulk's HSE06 band edges through the electrostatic potential in that middle, with spin–orbit coupling in the valence edge. It and the interface energy are means of the cell's two interfaces. The interface energy is against the bulk semiconductor and the strained contact, whose strain energy is the learned potential's, at the chemical potentials given, which are in the middle of any range that is left free, and against the pure element for any added atoms. That with no reservoir has each cell at the potentials that favour it least, of those that the two crystals allow. A relaxation has settled once its forces are under 0.12 eV/Å and the next step promises under 0.03 eV, or once they are under 0.35 eV/Å and two steps have gained under 0.03 eV.", "check_against_measurements": {"summary": "This method failed its comparison with measurements on such contacts. Against published hole barriers of 38 contacts on bare or terminated diamond, it was 0.62 eV off (root mean square), and 0.31 eV too high on average. The difference between two contacts or terminations was 0.66 eV off, which ties with the 0.67 eV of predicting none. Compounds and interface energies are unchecked. That comparison came before terminated faces were made to keep their order, and a rerun of most of those cases was no better. The calculated gap is 5.30 eV, against a measured 5.47 (as quoted by Baumann and Nemanich, Journal of Applied Physics 83, 2072, 1998). So these values are this method's, and aren't known to be a real contact's.", "properties": {}}, "notes": ["with one cell, the barrier is that of the arrangement found, and another search could give a different one", "every interface is clean and at 0 K; the search lets the outer 3 to 4 Å of each crystal mix, which for a reactive metal can take up most or all of the contact, as that may be only 11 Å thick", "the search is short and can miss the lowest arrangement, and the barriers have no image lowering or band bending", "the k-mesh is shifted to leave out the zone's centre, so states at a band's very edge aren't sampled; a negative barrier means that the Fermi level lies in the band, and its size is rough", "VASP supplied the band edges' small steps from the k-mesh to the true extrema, and the spin–orbit shift"], "electron_barrier_eV": 4.23, "hole_barrier_eV": 1.06, "hse06_band_gap_eV": 5.3, "interface_energy_J_per_m2": 2.83, "interface_energy_with_no_reservoir_J_per_m2": 2.9, "values_are": "means over the cells", "cells_without_a_result": 0, "barrier_standard_error_eV": 0.14, "barrier_standard_error_is": "from the 0.14 eV by which such a contact's cells usually scatter", "chemical_potentials_against_the_elements_eV": {"C": 0.0, "W": -0.16, "N": -0.16}, "cells": [{"contact_face": "(0001)", "contact_strains_percent": [2.0, -0.1], "area_angstrom2": 35.9, "formula": "C112N23W21", "electron_barrier_eV": 4.23, "hole_barrier_eV": 1.06, "interface_energy_J_per_m2": 2.83, "rough_electron_barriers_at_the_semiconductors_upper_and_lower_faces_from_the_field_in_its_middle_eV": [4.31, 4.16], "k_mesh": [6, 4, 1], "largest_force_eV_per_angstrom": 0.337, "relaxation_settled": true, "thickest_mixed_layer_angstrom": 0.0, "contact_atoms": 44, "contact_atoms_over_3.6_angstrom_from_the_semiconductors": 27, "structure_from_the_learned_potential": {"lattice_angstrom": [[-5.035, 0.0, 0.0], [-2.518, -7.121, 0.0], [-0.904, 2.056, 31.213]], "species": ["W", "W", "W", "W", "W", "N", "N", "N", "N", "N", "W", "W", "W", "N", "C", "C", "C", "C", "C", "C", "C", "C", "C", "C", "C", "C", "C", "C", "C", "C", "C", "C", "C", "C", "C", "C", "C", "C", "C", "C", "C", "C", "C", "C", "C", "C", "C", "C", "C", "C", "C", "C", "C", "C", "C", "C", "C", "C", "C", "C", "C", "C", "C", "C", "C", "C", "C", "C", "C", "C", "C", "C", "C", "C", "C", "C", "C", "C", "C", "C", "C", "C", "C", "C", "C", "C", "C", "C", "C", "C", "C", "C", "C", "C", "C", "C", "C", "C", "C", "C", "C", "C", "C", "C", "C", "C", "C", "C", "C", "C", "C", "C", "C", "C", "C", "C", "C", "C", "C", "C", "C", "C", "C", "C", "C", "C", "N", "N", "W", "W", "W", "N", "N", "N", "N", "N", "W", "W", "W", "W", "W", "N", "N", "N", "N", "N", "W", "W", "W", "W", "W", "N", "N", "N", "N", "N"], "cartesian_positions_angstrom": [[-5.395, -1.51, -12.762], [-2.902, -2.93, -12.634], [-5.397, -7.177, -12.672], [-5.384, -4.36, -12.562], [-2.834, -5.722, -12.565], [-3.674, -7.229, -11.499], [-1.197, -2.888, -11.417], [-3.807, -1.472, -11.425], [-6.215, -5.797, -11.337], [-3.747, -4.317, -11.167], [-0.515, -1.269, -9.952], [-2.724, -2.487, -9.922], [-4.854, -5.5, -9.794], [-2.341, -0.53, -9.391], [-2.52, -7.074, -8.249], [-5.032, -3.671, -8.216], [-1.245, -2.74, -8.198], [-6.263, -6.21, -8.174], [-2.532, -3.534, -8.139], [-3.818, -2.729, -8.136], [-5.012, -7.074, -8.104], [-3.769, -6.188, -8.099], [-1.241, -1.774, -6.942], [-2.519, -4.468, -6.94], [-5.028, -0.877, -6.938], [-6.298, -5.341, -6.924], [-3.796, -1.776, -6.934], [-5.044, -4.468, -6.903], [-2.516, -0.917, -6.912], [-3.775, -5.325, -6.888], [-2.512, -3.558, -5.672], [-2.516, -7.12, -5.664], [-1.256, -2.667, -5.67], [-5.038, -3.56, -5.666], [-3.778, -2.672, -5.666], [-6.295, -6.234, -5.659], [-2.517, -0.01, -5.658], [-3.773, -6.231, -5.646], [-2.52, -4.451, -4.406], [-5.036, -0.892, -4.406], [-6.297, -5.341, -4.403], [-5.038, -4.45, -4.404], [-1.259, -1.782, -4.405], [-3.777, -1.786, -4.405], [-3.779, -5.343, -4.398], [-2.519, -0.891, -4.402], [-5.036, -3.561, -3.147], [-6.294, -6.231, -3.147], [-2.518, -3.561, -3.147], [-3.777, -6.231, -3.147], [-2.518, 0.0, -3.147], [-3.777, -2.67, -3.147], [0.0, 0.0, -3.147], [-1.259, -2.67, -3.147], [-3.777, -1.78, -1.888], [-5.036, -4.451, -1.888], [-1.259, -1.78, -1.888], [-2.518, -4.451, -1.888], [-3.777, -5.341, -1.888], [-2.518, -0.89, -1.888], [-6.294, -5.341, -1.888], [-5.036, -0.89, -1.888], [-2.518, 0.0, -0.629], [-3.777, -2.67, -0.629], [0.0, 0.0, -0.629], [-1.259, -2.67, -0.629], [-2.518, -3.561, -0.629], [-3.777, -6.231, -0.629], [-5.036, -3.561, -0.629], [-6.294, -6.231, -0.629], [-3.777, -5.341, 0.629], [-2.518, -0.89, 0.629], [-6.294, -5.341, 0.629], [-5.036, -0.89, 0.629], [-1.259, -1.78, 0.629], [-2.518, -4.451, 0.629], [-3.777, -1.78, 0.629], [-5.036, -4.451, 0.629], [-2.518, -3.561, 1.888], [-3.777, -6.231, 1.888], [-5.036, -3.561, 1.888], [-6.294, -6.231, 1.888], [0.0, 0.0, 1.888], [-1.259, -2.67, 1.888], [-2.518, 0.0, 1.888], [-3.777, -2.67, 1.888], [-1.259, -1.78, 3.147], [-2.518, -4.451, 3.147], [-3.777, -1.78, 3.147], [-5.036, -4.451, 3.147], [-6.294, -5.341, 3.147], [-5.036, -0.89, 3.147], [-3.777, -5.341, 3.147], [-2.518, -0.89, 3.147], [-3.776, -6.23, 4.408], [-3.779, -2.67, 4.397], [-2.514, -7.118, 4.405], [-2.521, 0.001, 4.399], [-2.523, -3.565, 4.406], [-6.295, -6.226, 4.403], [-5.035, -3.56, 4.406], [-1.262, -2.674, 4.403], [-6.29, -5.338, 5.66], [-3.776, -1.785, 5.656], [-2.515, -4.45, 5.665], [-3.778, -5.336, 5.666], [-5.037, -4.444, 5.664], [-5.033, -0.892, 5.656], [-2.518, -0.886, 5.665], [-1.258, -1.777, 5.658], [-6.289, -6.238, 6.914], [-2.513, -3.536, 6.928], [-3.779, -2.702, 6.924], [-1.258, -2.666, 6.921], [-5.044, -3.555, 6.918], [-5.032, -7.098, 6.926], [-7.549, -7.11, 6.922], [-3.766, -6.253, 6.929], [-3.777, -1.729, 8.059], [-2.51, -4.459, 8.1], [-3.754, -5.326, 8.115], [-6.31, -5.321, 8.13], [-5.018, -0.942, 8.119], [-2.552, -0.919, 8.138], [-4.997, -4.485, 8.149], [-1.269, -1.746, 8.171], [-6.527, -5.983, 9.378], [-4.832, -3.829, 9.422], [-3.811, -0.754, 9.924], [-3.064, -4.97, 10.118], [-1.039, -2.552, 10.094], [-2.137, -0.898, 11.552], [-4.624, -2.262, 11.563], [-2.03, -3.686, 11.55], [-4.557, -5.202, 11.612], [-7.188, -6.591, 11.605], [-6.247, -5.149, 12.798], [-3.754, -3.733, 12.816], [-3.79, -6.599, 12.853], [-3.772, -0.879, 12.849], [-1.266, -2.272, 12.888], [-4.604, -5.134, 14.275], [-2.093, -3.718, 14.274], [-4.615, -2.296, 14.281], [-2.111, -0.883, 14.287], [-7.116, -6.572, 14.286], [-3.761, -6.569, 15.67], [-6.283, -5.13, 15.683], [-3.77, -3.691, 15.725], [-1.243, -2.295, 15.742], [-3.783, -0.888, 15.702], [-4.61, -5.131, 17.061], [-2.102, -3.693, 17.162], [-4.627, -2.294, 17.2], [-2.114, -0.881, 17.109], [-7.125, -6.573, 17.101]]}, "structure_relaxed_in_r2scan": {"lattice_angstrom": [[-5.035, 0.0, 0.0], [-2.518, -7.121, 0.0], [-1.018, 2.067, 31.229]], "species": ["W", "W", "W", "W", "W", "N", "N", "N", "N", "N", "W", "W", "W", "N", "C", "C", "C", "C", "C", "C", "C", "C", "C", "C", "C", "C", "C", "C", "C", "C", "C", "C", "C", "C", "C", "C", "C", "C", "C", "C", "C", "C", "C", "C", "C", "C", "C", "C", "C", "C", "C", "C", "C", "C", "C", "C", "C", "C", "C", "C", "C", "C", "C", "C", "C", "C", "C", "C", "C", "C", "C", "C", "C", "C", "C", "C", "C", "C", "C", "C", "C", "C", "C", "C", "C", "C", "C", "C", "C", "C", "C", "C", "C", "C", "C", "C", "C", "C", "C", "C", "C", "C", "C", "C", "C", "C", "C", "C", "C", "C", "C", "C", "C", "C", "C", "C", "C", "C", "C", "C", "C", "C", "C", "C", "C", "C", "N", "N", "W", "W", "W", "N", "N", "N", "N", "N", "W", "W", "W", "W", "W", "N", "N", "N", "N", "N", "W", "W", "W", "W", "W", "N", "N", "N", "N", "N"], "cartesian_positions_angstrom": [[-5.358, -1.635, -12.754], [-2.842, -3.027, -12.624], [-5.333, -7.306, -12.679], [-5.32, -4.463, -12.603], [-2.772, -5.85, -12.578], [-3.619, -7.33, -11.494], [-1.124, -3.033, -11.403], [-3.782, -1.556, -11.43], [-6.127, -5.91, -11.352], [-3.683, -4.425, -11.239], [-0.441, -1.338, -9.929], [-2.692, -2.517, -9.948], [-4.951, -5.446, -9.746], [-2.301, -0.577, -9.394], [-2.518, -7.082, -8.257], [-5.032, -3.655, -8.192], [-1.231, -2.717, -8.194], [-6.288, -6.212, -8.197], [-2.525, -3.52, -8.14], [-3.813, -2.715, -8.14], [-5.008, -7.094, -8.127], [-3.761, -6.218, -8.119], [-1.248, -1.759, -6.951], [-2.508, -4.469, -6.948], [-5.036, -0.863, -6.942], [-6.29, -5.358, -6.93], [-3.798, -1.762, -6.946], [-5.044, -4.469, -6.906], [-2.521, -0.898, -6.904], [-3.77, -5.328, -6.905], [-2.519, -3.553, -5.682], [-2.522, -7.121, -5.663], [-1.256, -2.67, -5.681], [-5.037, -3.563, -5.665], [-3.784, -2.662, -5.67], [-6.302, -6.238, -5.662], [-2.518, -0.002, -5.651], [-3.773, -6.231, -5.651], [-2.515, -4.446, -4.412], [-5.037, -0.893, -4.406], [-6.296, -5.344, -4.407], [-5.04, -4.449, -4.403], [-1.257, -1.782, -4.414], [-3.779, -1.779, -4.406], [-3.777, -5.335, -4.4], [-2.517, -0.896, -4.398], [-5.036, -3.561, -3.147], [-6.294, -6.231, -3.147], [-2.518, -3.561, -3.147], [-3.777, -6.231, -3.147], [-2.518, 0.0, -3.147], [-3.777, -2.67, -3.147], [0.0, 0.0, -3.147], [-1.259, -2.67, -3.147], [-3.777, -1.78, -1.888], [-5.036, -4.451, -1.888], [-1.259, -1.78, -1.888], [-2.518, -4.451, -1.888], [-3.777, -5.341, -1.888], [-2.518, -0.89, -1.888], [-6.294, -5.341, -1.888], [-5.036, -0.89, -1.888], [-2.518, 0.0, -0.629], [-3.777, -2.67, -0.629], [0.0, 0.0, -0.629], [-1.259, -2.67, -0.629], [-2.518, -3.561, -0.629], [-3.777, -6.231, -0.629], [-5.036, -3.561, -0.629], [-6.294, -6.231, -0.629], [-3.777, -5.341, 0.629], [-2.518, -0.89, 0.629], [-6.294, -5.341, 0.629], [-5.036, -0.89, 0.629], [-1.259, -1.78, 0.629], [-2.518, -4.451, 0.629], [-3.777, -1.78, 0.629], [-5.036, -4.451, 0.629], [-2.518, -3.561, 1.888], [-3.777, -6.231, 1.888], [-5.036, -3.561, 1.888], [-6.294, -6.231, 1.888], [0.0, 0.0, 1.888], [-1.259, -2.67, 1.888], [-2.518, 0.0, 1.888], [-3.777, -2.67, 1.888], [-1.259, -1.78, 3.147], [-2.518, -4.451, 3.147], [-3.777, -1.78, 3.147], [-5.036, -4.451, 3.147], [-6.294, -5.341, 3.147], [-5.036, -0.89, 3.147], [-3.777, -5.341, 3.147], [-2.518, -0.89, 3.147], [-3.772, -6.231, 4.408], [-3.778, -2.669, 4.408], [-2.517, -7.123, 4.407], [-2.514, 0.001, 4.407], [-2.52, -3.559, 4.41], [-6.294, -6.232, 4.403], [-5.035, -3.56, 4.409], [-1.26, -2.673, 4.401], [-6.293, -5.344, 5.667], [-3.776, -1.785, 5.67], [-2.515, -4.452, 5.664], [-3.77, -5.343, 5.672], [-5.034, -4.456, 5.665], [-5.032, -0.899, 5.658], [-2.513, -0.894, 5.663], [-1.256, -1.784, 5.666], [-6.287, -6.247, 6.905], [-2.508, -3.54, 6.939], [-3.772, -2.707, 6.939], [-1.253, -2.679, 6.928], [-5.042, -3.57, 6.936], [-5.029, -7.107, 6.936], [-7.544, -7.115, 6.927], [-3.761, -6.254, 6.932], [-3.76, -1.732, 8.077], [-2.516, -4.464, 8.111], [-3.748, -5.323, 8.128], [-6.327, -5.353, 8.139], [-5.011, -0.955, 8.08], [-2.531, -0.914, 8.123], [-5.015, -4.51, 8.17], [-1.252, -1.732, 8.156], [-6.549, -6.061, 9.377], [-4.917, -3.848, 9.452], [-3.76, -0.816, 9.958], [-3.119, -5.186, 10.158], [-1.095, -2.582, 10.107], [-2.225, -0.984, 11.544], [-4.719, -2.364, 11.596], [-2.157, -3.81, 11.46], [-4.657, -5.29, 11.625], [-7.324, -6.644, 11.601], [-6.356, -5.228, 12.798], [-3.841, -3.819, 12.824], [-3.898, -6.701, 12.875], [-3.876, -0.947, 12.843], [-1.367, -2.382, 12.879], [-4.681, -5.221, 14.292], [-2.179, -3.814, 14.272], [-4.701, -2.39, 14.293], [-2.206, -0.994, 14.317], [-7.217, -6.652, 14.286], [-3.842, -6.66, 15.675], [-6.348, -5.248, 15.687], [-3.868, -3.792, 15.716], [-1.291, -2.403, 15.742], [-3.866, -0.994, 15.704], [-4.662, -5.239, 17.084], [-2.137, -3.814, 17.141], [-4.662, -2.392, 17.138], [-2.195, -0.99, 17.091], [-7.215, -6.671, 17.076]]}}], "notes_on_the_results": {"notes": ["the search could add or remove atoms at the chemical potentials given, as if from a reservoir, and the interface energy includes what that gained; had the two crystals been their only source, with pure elements left over, the same cells would give 2.90 J/m², or less if those elements reacted in turn"]}, "run_times": ["structure search with the learned potential PET-MAD (156 atoms): 621 s on 16 vCPUs (Intel Xeon).", "r²SCAN relaxation in our DFT code (156 atoms): 363 s on 16 vCPUs (AMD EPYC).", "r²SCAN single point in our DFT code (156 atoms): 280 s on 16 vCPUs (AMD EPYC)."]}